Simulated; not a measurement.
{"formula": "SrCuAlSi2", "space_group": "I-4m2", "property": "orbital make-up of the electronic states", "method": {"name": "r²SCAN, with Löwdin's projections of the states", "program": "our DFT code", "known_error": "In our tests on 61 crystals, our DFT code and VASP agreed within 0.05 eV on a centre and 1 point on a share nine times in ten, but another choice of orbitals often changes a share by 10 to 60% of itself, and typically moves a centre by 0.1 eV, or by 0.3 for an early metal's d and 0.7 for a metal's p."}, "notes": ["Our DFT code projects the states on free atoms' orbitals, made orthogonal by Löwdin's method, and our own script averages over energy, so counts and shares are approximate.", "A shell's centre is the mean energy of the middle 80% of its filled states, over all its element's atoms, and its marks are the means around their 10% and 90% points. Its count includes its share of the bonds, so a formally empty shell has one too.", "Energies are from the Fermi level, and states are counted down to −12 eV, or −17 for Al 3p and Si 3p. A shell may have gaps between its marks, so its centre is a mean and needn't be a level. Weight in a distant band can pull a mark far out, and the centre too.", "Densities of states are of both spins, and are converged to about 5%, except beside narrow peaks and in dips. Those at the Fermi level are averaged over about 0.1 eV, so beside a steep edge they take in its tail.", "The rest of the states lies in shells that aren't named, such as most elements' outer s, or in no orbital, as between the atoms. Most metals' empty p shells aren't projected on, so their neighbours' counts and shares take in part of that weight.", "The empty d shell of Sr is projected on for the shares, and not for the counts.", "The d shell of Sr is wide enough to take in part of the neighbours' states, so its weight at the Fermi level can be too high."], "structure": {"cell": {"a": 4.242, "c": 10.252}, "sites": [["Sr", "2a", 0, 0, 0], ["Cu", "2c", 0, 0.5, 0.25], ["Al", "2d", 0, 0.5, 0.75], ["Si", "4e", 0, 0, 0.3816]], "relaxed_in": "r²SCAN", "starting_structure": "a calculated one from the Alexandria database"}, "values": {"filled_shells": {"Cu 3d": {"electrons_per_atom": 9.7, "centre_eV": -3.74, "lower_mark_eV": -4.5, "upper_mark_eV": -2.7}, "Al 3p": {"electrons_per_atom": 2.2, "centre_eV": -4.88, "lower_mark_eV": -9.6, "upper_mark_eV": -1.8}, "Si 3p": {"electrons_per_atom": 3.4, "centre_eV": -3.66, "lower_mark_eV": -7.0, "upper_mark_eV": -1.2}}, "states_at_the_fermi_level_per_eV_per_atom": 0.17, "mean_states_per_eV_per_atom_in_ranges_from_the_fermi_level": {"−1.5 to 0 eV": 0.23, "−0.3 to 0 eV": 0.18, "0 to 0.3 eV": 0.19, "0 to 1.5 eV": 0.35}, "shares_at_the_fermi_level_percent": {"Si 3p": 39, "Sr 4d": 20, "Al 3p": 8, "Cu 3d": 7, "the rest": 26}, "states_at_the_fermi_level_per_eV_per_atom_of_its_element": {"Sr 4d": 0.17, "Cu 3d": 0.063, "Al 3p": 0.072, "Si 3p": 0.16}}, "ground_state": {"method": "r²SCAN", "program": "our DFT code", "energy_above_hull_meV_per_atom": 34, "magnetic_order": "none"}, "notes_on_the_results": {"notes": ["Within 1.5 eV of the Fermi level the density of states, per eV and atom and averaged over about 0.1 eV, is highest (0.54) at +0.50 eV. Within 1.5 eV of the Fermi level it is lowest (0.14) at −0.40 eV."]}, "run_times": {"this_property": ["Our DFT code, r²SCAN single point with density of states, 2 runs (5 atoms, 9×9×9 k-mesh, 17×17×17 k-mesh for the density of states): 39 to 41 s each on 4 vCPUs (AMD EPYC).", "Of these, the runs added for the analysis of the shells (methods run: r²SCAN) used 2.6 vCPU-minutes.", "Of these, the runs added for the analysis of the Fermi level (methods run: r²SCAN) used 2.7 vCPU-minutes.", "A calculation may also rest on runs that weren't added for it."]}}